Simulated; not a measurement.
{"formula": "CaMgB14", "space_group": "Imma", "property": "phonon spectrum", "method": {"name": "harmonic phonons by finite displacements in r²SCAN", "program": "The DFT code for the forces and phonopy 4.13 for the interpolation, with our own scripts for the force constants and sums", "known_error": "In our tests of r²SCAN on insulators without moments, the highest optical frequency at Γ, without any longitudinal shift, was typically 1.3% from the measured one (91 crystals) and the entropy at 298 K 1.2% (62), with nine in ten within about 6 and 4%, but one soft polar mode was 30% too low."}, "notes": ["The force constants are from frozen waves at 5 distinct wavevectors, on a superlattice that is at least 11 Å across.", "The LO–TO splitting is from Born charges and ε∞ found by perturbation theory with r²SCAN.", "The sums over the modes are given whether or not the crystal survives to each temperature, and leave out anharmonicity and thermal expansion.", "An instability between the calculated wavevectors could be missed, as could a weak one to a uniform strain.", "The Debye temperature is that of a Debye spectrum with the same mean frequency, and can lie far from the usual one, which rests on the sound waves.", "The dispersion's lines are in the reciprocal axes of the conventional cell, and run from Γ up to the wave that doubles the primitive cell. A point with * is interpolated, which is least sure for the lowest branches, and can make a real mode imaginary. At ζ = 0 the longitudinal modes have their shift for that direction. Only the lowest and the highest modes are listed, and … stands for the rest.", "Wavevectors q are in the reciprocal axes of the conventional cell. After ≡ comes the shortest equivalent one.", "The remaining notes are on the crystal's structure and ground state.", "The gap in r²SCAN is typically 20 to 30% too narrow, by our tests."], "values": {"has_imaginary_modes": false, "highest_frequency_cm-1": 1021, "optical_frequencies_at_gamma_cm-1": [141, 183, 183, 197, 197, 222, 236, 275, 317, 325, 352, 360, 377, 394, 408, 412, 447, 464, 466, 496, 501, 511, 513, 522, 524, 545, 545, 561, 561, 563, 579, 580, 589, 591, 601, 611, 612, 617, 626, 627, 633, 654, 657, 660, 683, 684, 696, 698, 701, 713, 719, 721, 721, 724, 729, 729, 733, 736, 742, 745, 745, 770, 777, 788, 794, 795, 807, 808, 811, 827, 833, 840, 845, 845, 861, 870, 885, 903, 907, 907, 908, 914, 921, 926, 928, 934, 943, 952, 959, 971, 976, 992, 1021], "frequencies_at_zone_boundary_cm-1": {"q = (0, 0, 1) ≡ (0, 1, 0)": [125, 171, 189, 195, 210, 218, 225, 238, 239, 245, 291, 308, 318, 327, 328, 356, 359, 360, 407, 441, 443, 456, 466, 521, 522, 524, 544, 544, 545, 551, 554, 567, 570, 575, 585, 591, 601, 606, 607, 608, 610, 621, 635, 650, 652, 658, 660, 666, 677, 685, 685, 697, 698, 701, 702, 713, 718, 720, 736, 741, 741, 744, 754, 770, 771, 772, 783, 796, 797, 802, 810, 823, 824, 827, 840, 848, 853, 876, 886, 886, 897, 900, 911, 914, 916, 919, 930, 933, 937, 940, 950, 952, 969, 988, 996, 1016], "q = (0, 1/2, 1/2)": [126, 163, 168, 179, 185, 200, 226, 235, 240, 260, 280, 300, 310, 327, 337, 347, 396, 401, 407, 415, 449, 455, 456, 457, 507, 521, 531, 552, 554, 554, 562, 574, 577, 578, 590, 592, 599, 602, 613, 614, 622, 632, 632, 640, 645, 657, 657, 666, 675, 682, 685, 686, 696, 704, 717, 721, 722, 729, 741, 745, 749, 764, 769, 771, 775, 775, 787, 787, 795, 801, 802, 806, 822, 826, 831, 837, 861, 862, 875, 885, 896, 906, 908, 914, 917, 922, 925, 937, 942, 945, 949, 951, 973, 982, 993, 1014], "q = (1/2, 0, 1/2)": [156, 156, 191, 193, 196, 200, 234, 244, 269, 271, 293, 308, 310, 343, 357, 379, 396, 409, 420, 434, 437, 452, 467, 502, 506, 518, 525, 528, 545, 548, 559, 570, 575, 583, 592, 593, 595, 595, 607, 607, 609, 629, 644, 652, 656, 660, 670, 674, 677, 681, 684, 692, 708, 716, 719, 720, 723, 734, 739, 745, 745, 745, 746, 749, 766, 768, 769, 783, 785, 799, 811, 811, 818, 827, 832, 842, 850, 854, 883, 890, 891, 892, 903, 910, 914, 918, 930, 930, 930, 931, 950, 974, 984, 988, 1000, 1017], "q = (1/2, 1/2, 0)": [157, 157, 189, 189, 199, 199, 230, 230, 270, 270, 297, 297, 334, 334, 374, 374, 390, 390, 424, 424, 450, 450, 486, 486, 503, 503, 539, 539, 544, 544, 568, 568, 575, 575, 596, 596, 602, 602, 618, 618, 630, 630, 644, 644, 650, 650, 658, 658, 673, 673, 695, 695, 710, 710, 722, 722, 723, 723, 737, 737, 745, 745, 753, 753, 771, 771, 778, 778, 787, 787, 808, 808, 820, 820, 838, 838, 852, 852, 890, 890, 894, 894, 904, 904, 915, 915, 927, 927, 931, 931, 958, 958, 990, 990, 1012, 1012]}, "dispersion_cm-1": {"(ζ, 0, 0)": {"ζ = 0": [0, 0, 0, 150, 183, 197, 197, 205, 222, 236, 275, 317, 325, 352, 360, 377, 394, "…", 959, 976, 982, 992, 1021], "ζ = 1/2*": [151, 163, 179, 187, 203, 205, 212, 243, 261, 274, 300, 302, 329, 337, 355, "…", 968, 988, 991, 1007, 1017], "ζ = 1": [125, 171, 189, 195, 210, 218, 225, 238, 239, 245, 291, 308, 318, 327, 328, "…", 952, 969, 988, 996, 1016]}, "(0, ζ, 0)": {"ζ = 0": [0, 0, 0, 141, 183, 183, 197, 197, 231, 236, 275, 317, 325, 352, 360, 394, 408, "…", 959, 971, 976, 992, 1021], "ζ = 1/2*": [112, 125, 153, 177, 186, 187, 196, 213, 231, 244, 265, 307, 326, 358, 364, "…", 955, 970, 987, 990, 1019], "ζ = 1": [125, 171, 189, 195, 210, 218, 225, 238, 239, 245, 291, 308, 318, 327, 328, "…", 952, 969, 988, 996, 1016]}, "(0, 0, ζ)": {"ζ = 0": [0, 0, 0, 141, 183, 183, 197, 203, 222, 236, 297, 323, 325, 352, 360, 377, 394, "…", 959, 971, 976, 992, 1021], "ζ = 1/2*": [125, 160, 167, 183, 184, 197, 219, 235, 238, 240, 283, 300, 333, 335, 345, "…", 954, 970, 984, 993, 1015], "ζ = 1": [125, 171, 189, 195, 210, 218, 225, 238, 239, 245, 291, 308, 318, 327, 328, "…", 952, 969, 988, 996, 1016]}}, "density_of_states": {"bin_width_cm-1": 100, "percent_of_modes": [0, 6, 6, 7, 7, 13, 16, 18, 12, 14, 1]}, "mean_frequency_cm-1": 640, "mean_frequency_by_element_cm-1": {"Ca": 213, "Mg": 340, "B": 692}, "debye_temperature_of_the_mean_frequency_K": 1227, "widest_gap_cm-1": 0, "zero_point_energy_meV_per_atom": 119.0, "vibrational_free_energy_meV_per_atom": {"50 K": 119, "100 K": 119, "200 K": 117, "298 K": 111, "600 K": 69, "1000 K": -35}, "vibrational_entropy_J_per_K_mol_atoms": {"50 K": 0.1, "100 K": 0.8, "200 K": 3.6, "298 K": 7.5, "600 K": 19.1, "1000 K": 30.3}, "isochoric_heat_capacity_J_per_K_mol_atoms": {"50 K": 0.4, "100 K": 2.0, "200 K": 7.1, "298 K": 12.3, "600 K": 20.3, "1000 K": 23.1}, "isochoric_specific_heat_at_298_K_J_per_g_K": 0.912, "mean_on_site_force_constant_N_per_m": {"Ca": 122, "Mg": 203, "B": 328}, "rms_displacement_along_one_axis_at_298_K_Å": {"Ca": 0.073, "Mg": 0.07, "B": 0.057}, "rms_displacement_along_one_axis_at_0_K_Å": {"Ca": 0.047, "Mg": 0.05, "B": 0.05}, "rms_displacement_by_axis_at_298_K_Å": {"Ca": {"a": 0.088, "b": 0.07, "c": 0.06}, "Mg": {"a": 0.062, "b": 0.059, "c": 0.085}, "B": {"a": 0.056, "b": 0.059, "c": 0.056}}}, "structure": {"cell": {"a": 5.929, "b": 10.632, "c": 8.256}, "sites": [["Ca", "4e", 0, 0.25, 0.6395], ["Mg", "4c", 0.25, 0.25, 0.25], ["B", "8h", 0, 0.0829, 0.1716], ["B", "8h", 0, 0.1374, 0.3763], ["B", "8h", 0, 0.1654, 0.973], ["B", "16j", 0.158, 0.0599, 0.8392], ["B", "16j", 0.2482, 0.0772, 0.0455]], "relaxed_in": "r²SCAN", "starting_structure": "a calculated one from the Alexandria database"}, "ground_state": {"method": "r²SCAN", "program": "dft", "energy_above_hull_meV_per_atom": 22, "magnetic_order": "none"}, "notes_on_the_results": {"notes": ["The optical frequencies at Γ are without the shift of the longitudinal modes, which takes none above the highest.", "The zone's boundary is listed only where a wave doubles the cell. The softest mode there has 98% of its kinetic energy on Ca, and moves the atoms mostly along a. Ca moves furthest.", "The spectrum has no gap wider than 6 cm⁻¹."]}, "run_times": {"this_property": ["r²SCAN single point, 124 runs: from 11 s (32 atoms, 128 k-points) to 61 s (64 atoms, 64 k-points) on 16 vCPUs, summing to 56 min.", "r²SCAN DFPT permittivity and Born charges with their ground state (32 atoms, 72 k-points, further k-points of its own for the field's response): 28 s on 16 vCPUs (AMD EPYC).", "phonopy, phonon spectrum and thermal properties from given force constants (32 atoms): 12 s on 4 vCPUs (AMD EPYC).", "phonopy, phonon density of states from given force constants (32 atoms): 7 s on 4 vCPUs (AMD EPYC).", "phonopy, phonon dispersion from given force constants (32 atoms): 2 s on 4 vCPUs (AMD EPYC).", "Together these used 15 vCPU-hours."]}}